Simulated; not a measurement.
{"formula": "CaB2S4", "space_group": "R-3", "property": "refractive index and optical absorption", "method": {"name": "r²SCAN by independent particles, moved to HSE06's gap, without excitons, local fields, phonons or spin–orbit coupling", "program": "dft", "known_error": "In our tests on 54 crystals with direct gaps over 1.2 eV, it missed the refractive index measured below the gap by 3% on average, while Abbe numbers were about a quarter too high, and absorption near the edge was often only half the measured."}, "notes": ["Local fields, which are strong in a molecule or a molecular ion, would lower the index most along its bonds, and can halve the birefringence.", "The onsets share the error of HSE06's gap. In our tests on 150 semiconductors to which it gave 1 to 4 eV, HSE06 missed the measured gap by 0.3 eV on average, and was up to about 1 eV too narrow in ionic ones.", "Coordinates of k are in the reciprocal axes of the conventional cell.", "The remaining notes are on the crystal's structure and ground state.", "The gap in r²SCAN is typically 20 to 30% too narrow, by our tests."], "structure": {"cell": {"a": 8.559, "c": 20.776}, "sites": [["Ca", "3a", 0, 0, 0], ["Ca", "6c", 0, 0, 0.1886], ["B", "18f", 0.0382, 0.2197, 0.583], ["S", "18f", 0.0406, 0.2353, 0.4128], ["S", "18f", 0.0456, 0.2743, 0.9079]], "relaxed_in": "r²SCAN", "starting_structure": "a guess, made by putting other elements into another crystal's structure, and relaxing or resizing it with learned potentials"}, "values": {"refractive_index_at_long_wavelengths": 2.17, "electronic_permittivity": 4.72, "refractive_index_at_589_nm": 2.27, "refractive_index_at_589_nm_by_polarisation": {"across c": 2.41, "along c": 1.97}, "birefringence_at_long_wavelengths": 0.381, "birefringence_at_589_nm": 0.444, "abbe_number": 15, "onset_of_direct_absorption_at_1_per_μm_eV": 3.82, "onset_above_band_gap_eV": 0.0, "onset_of_direct_absorption_at_10_per_μm_eV": 3.97, "direct_absorption_at_589_nm_per_μm": 0, "efficiency_of_an_ideal_solar_cell_0.5_μm_thick_by_direct_absorption_percent": 0.2}, "ground_state": {"method": "r²SCAN", "program": "dft", "energy_above_hull_meV_per_atom": 41, "magnetic_order": "none"}, "notes_on_the_results": {"notes": ["Every transition is moved up by 0.63 eV, which makes the least direct gap 3.82 eV, as in HSE06. That is also its band gap.", "The transition across r²SCAN's least direct gap, at the zone-boundary point k = (0, 0.5, 1), is weak: its Kane energy 2|p|²/m is 0.85 eV, as a mean over polarisations (1.3 across c and 0.03 along c). The first transition at that point whose mean Kane energy is 1 eV or more lies 0.51 eV higher.", "Some polarisation reaches 1 per μm at 3.82 eV, and at 4.01 eV all of them do, a spread of 0.19 eV. By axis, it is first reached at 3.82 eV across c and 4.01 eV along c.", "Up to 11 eV, the mean ε₂, smoothed by 0.1 eV, has peaks of 6.2 at 4.4 eV, 5.3 at 6.9 eV and 6.2 at 8.1 eV.", "The remaining notes are on the crystal's structure and ground state.", "Another structure of this formula, one built by analogy with a form of CaGa₂S₄, in space group Cccm, lies 41 meV per atom below the crystal."]}, "run_times": {"this_property": ["HSE06 single point with band energies (21 atoms, 16 k-points, bands at 2 k-points): 21 s on 16 vCPUs (AMD EPYC).", "r²SCAN single point with independent-particle optics (21 atoms, 50 k-points, 159 bands, k·p interpolation between the k-points): 74 s on 4 vCPUs (AMD EPYC).", "r²SCAN single point with independent-particle optics (21 atoms, 50 k-points, 1 k-point for the optics, 54 empty bands): 19 s on 4 vCPUs (AMD EPYC).", "Together these used 12 vCPU-minutes."]}}